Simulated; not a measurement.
{"formula": "Cr3N2", "space_group": "R-3c", "property": "surface energy and work function", "of": {"face": "(0 1 -1 2)", "termination": "Cr, with N at 0.53 Å beneath it as cut"}, "method": {"name": "r²SCAN on a slab", "program": "dft", "known_error": "In our r²SCAN tests on four faces of Fe and Ni, work functions were 0.25 to 1.0 eV too low, and Fe's mean surface energy matched measurement; other magnets' are untested."}, "notes": ["The slab was started in the crystal's magnetic order, and no other was tried at the face.", "The surface stress is rough: in our test on one face of a metal, it went from 0.8 to 1.9 N/m with the mesh and the thickness.", "The moments are sizes, for each element's outermost atoms, however deep those lie. Each is within a sphere whose radius is about 0.4 of its atom's shortest bond, so a change in that bond at the face changes the value by that alone.", "The cut breaks 51.5 Cr–Cr (2.79 to 2.93 Å) and 14.7 Cr–N (1.96 to 1.99 Å) bonds per nm², for the two new faces together.", "The slab is bare and stoichiometric. A learned potential (PET-OMat) chose its cut and starting positions, from which r²SCAN relaxed it. A reconstruction may have been missed, and no other thickness was tried.", "The remaining notes are on the crystal's structure and ground state.", "r²SCAN can give a metal moments that are too large, or that the real one lacks, and can choose the wrong order.", "r²SCAN puts the magnetic metals Cr, Fe and Co too low in energy beside many of their compounds, so this crystal's energy above the hull may be too high."], "caution": "The crystal's structure or ground state is in some doubt; see the notes after the results.", "values": {"surface_energy_J_per_m2": 1.67, "work_function_eV": 3.78, "tensile_surface_stress_averaged_over_directions_N_per_m": 1.1, "outer_atoms_move_out_from_slab_middle_A": {"Cr": -0.1}, "moment_within_spheres_of_topmost_atoms_μB": {"Cr": 2.56}, "their_moment_within_spheres_in_the_crystal_μB": {"Cr": 2.04}}, "structure": {"cell": {"a": 4.866, "c": 14.393}, "sites": [["Cr", "18e", 0.3239, 0, 0.25], ["N", "12c", 0, 0, 0.1588]], "relaxed_in": "r²SCAN", "starting_structure": "a calculated one from the Alexandria database", "slab": {"atoms": 30, "thickness_A": 10.9, "surface_cell": {"a": 4.91, "b": 5.54, "gamma": 89.5}}}, "ground_state": {"method": "r²SCAN", "program": "dft", "energy_above_hull_meV_per_atom": 233, "magnetic_order": "ferrimagnetic", "kind_of_order_is_decided_in_this_method": false}, "notes_on_the_results": {"notes": ["Another cut of this face gives 1.94 J/m².", "The remaining notes are on the crystal's structure and ground state.", "Another structure of this formula, one from the Materials Project in space group I4/mmm, lies 149 meV per atom below the crystal.", "The magnetic order is undecided, since the lowest states are too close to rank with confidence.", "A non-collinear magnetic order, of which none was calculated, is likely to be lower.", "In its magnetic order, a distortion strains the crystal by up to 1.7% and shifts atoms by up to 0.04 Å, which is averaged out in the structure that is given."]}, "run_times": {"this_property": ["The learned potential PET-OMat, first guess at the structure, which DFT may not use (10 atoms): 9 s on 4 vCPUs (Intel Xeon).", "The learned potential PET-OMat, screening and relaxations of candidate slabs, 4 runs (at most 96 atoms): from 50 s (1 face) to 2.5 min (13 faces) on 16 vCPUs, summing to 5.6 min.", "r²SCAN relaxation in a fixed cell, 5 runs (spin-polarised, cell with vacuum): from 2.0 min (30 atoms, 64 k-points, 7 steps) to 22 min (60 atoms, 32 k-points, 13 steps) on 16 vCPUs (Intel Xeon), summing to 41 min.", "r²SCAN single point, 8 runs (spin-polarised): from 58 s (10 atoms, 2,016 k-points) to 8.2 min (80 atoms, 48 k-points, cell with vacuum) on 16 vCPUs (Intel Xeon), summing to 31 min.", "r²SCAN single point (10 atoms, 2,160 k-points, spin-polarised): 10 min on 4 vCPUs (AMD EPYC 7R43).", "Together these used 21 vCPU-hours.", "These runs were for 5 cuts of its faces together."]}}